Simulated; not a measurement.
{"formula": "Ni7GeSb2", "space_group": "I4/mmm", "property": "Mössbauer parameters", "of": {"nucleus": "121Sb"}, "method": {"name": "r²SCAN", "program": "dft", "known_error": "In our tests its isomer shifts missed 16 measured ones by 0.5 mm/s on average, and its quadrupole couplings missed 83 measured ones of various elements, three of them Sb's, by 10% in the median."}, "notes": ["The parameters are for atoms at rest. Velocities are for the γ ray of 37.13 keV. The coupling is eQVzz, for the ground level's tabulated quadrupole moment Q of −543 mb (Stone, IAEA, INDC(NDS)-0833, 2021).", "The isomer shift is against InSb, from the density at the nucleus by a straight line that is fitted to the measured shifts of 16 sites. In our tests that line put InSb itself at +0.47 mm/s, and not at zero. How well it ranks similar crystals hasn't been tested.", "Spin–orbit coupling is left out, which can move the gradients at and beside Sb. In our tests it moved some heavy elements' by next to nothing, and Bi's in Bi₂Se₃ by over half."], "structure": {"cell": {"a": 3.602, "c": 21.107}, "sites": [["Ni", "2a", 0, 0, 0], ["Ni", "4d", 0, 0.5, 0.25], ["Ni", "8g", 0, 0.5, 0.0798], ["Ge", "2b", 0, 0, 0.5], ["Sb", "4e", 0, 0, 0.165]], "relaxed_in": "r²SCAN", "starting_structure": "a calculated one from the Alexandria database"}, "values": {"sites": {"Sb": {"isomer_shift_mm_per_s": 2.13, "quadrupole_coupling_mm_per_s": 4.67, "Vzz_1e21_V_per_m2": -10.7, "asymmetry": 0, "Vzz_axis": "along c"}}}, "ground_state": {"method": "r²SCAN", "program": "dft", "energy_above_hull_meV_per_atom": 78, "magnetic_order": "none"}, "notes_on_the_results": {"notes": ["By Löwdin's projections, Sb's valence shell holds 1.63 s and 3.68 p electrons, of which the p orbital along the axis of Vzz holds 1.30 electrons, and the two across it 1.19 each on average. These counts move charge from anions to cations, so they compare only between sites with like neighbours, and to about 0.03 electron. In our tests an imbalance of under 0.2 electron followed the gradient poorly. In a few test crystals an s electron was worth about −19 mm/s of shift, and a p electron +1."]}, "run_times": {"this_property": ["r²SCAN single point with electric field gradients (10 atoms, 3,125 k-points): 33 s on 16 vCPUs (Intel Xeon).", "r²SCAN single point with electric field gradients (10 atoms, 1,323 k-points): 79 s on 4 vCPUs (Intel Xeon).", "r²SCAN single point (10 atoms, 675 k-points): 58 s on 4 vCPUs (Intel Xeon).", "Together these used 18 vCPU-minutes."]}}